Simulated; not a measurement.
{"formula": "HfFe4Zn8", "space_group": "I4/mmm", "property": "orbital make-up of the electronic states", "method": {"name": "r²SCAN, with Löwdin's projections of the states", "program": "our DFT code", "known_error": "In our tests on 61 crystals, our DFT code and VASP agreed within 0.05 eV on a centre and 1 point on a share nine times in ten, but another choice of orbitals often changes a share by 10 to 60% of itself, and typically moves a centre by 0.1 eV, or by 0.3 for an early metal's d and 0.7 for a metal's p."}, "notes": ["Our DFT code projects the states on free atoms' orbitals, made orthogonal by Löwdin's method, and our own script averages over energy, so counts and shares are approximate.", "A shell's centre is the mean energy of the middle 80% of its filled states, over all its element's atoms, and its marks are the means around their 10% and 90% points. Its count includes its share of the bonds, so a formally empty shell has one too.", "In our tests against measurement (in arXiv:1505.05245 and arXiv:2007.11150), r²SCAN put the d states of Zn and Cd 1.6 to 3.2 eV too high.", "Energies are from the Fermi level, and states are counted down to −12 eV, or −17 for Hf 5d and Zn 3d. A shell may have gaps between its marks, so its centre is a mean and needn't be a level. Weight in a distant band can pull a mark far out, and the centre too.", "Densities of states are of both spins, and are converged to about 5%, except beside narrow peaks and in dips. Those at the Fermi level are averaged over about 0.1 eV, so beside a steep edge they take in its tail.", "The rest of the states lies in shells that aren't named, such as most elements' outer s, or in no orbital, as between the atoms. Most metals' empty p shells aren't projected on, so their neighbours' counts and shares take in part of that weight.", "These states are calculated without spin–orbit coupling, which would split Hf 5d.", "The remaining notes are on the crystal's structure and ground state.", "r²SCAN puts the magnetic metals Cr, Fe and Co too low in energy beside many of their compounds, so one that has been made can seem unstable, most of all where that element is among its competing phases.", "r²SCAN can give a metal moments that are too large, or that the real one lacks, and can choose the wrong order."], "values": {"filled_shells": {"Hf 5d": {"electrons_per_atom": 3.6, "centre_eV": -2.2, "lower_mark_eV": -6.2, "upper_mark_eV": -0.3}, "Fe 3d": {"electrons_per_atom": 6.9, "centre_eV": -2.6, "lower_mark_eV": -4.5, "upper_mark_eV": -0.7}, "Zn 3d": {"electrons_per_atom": 10.0, "centre_eV": -7.5, "lower_mark_eV": -8.0, "upper_mark_eV": -7.0}}, "states_at_the_fermi_level_per_eV_per_atom": 0.62, "mean_states_per_eV_per_atom_in_ranges_from_the_fermi_level": {"−1.5 to 0 eV": 0.62, "−0.3 to 0 eV": 0.57, "0 to 0.3 eV": 0.54, "0 to 1.5 eV": 0.53}, "shares_at_the_fermi_level_percent": {"Fe 3d": 54, "Hf 5d": 13, "Zn 3d": 2, "the rest": 31}, "states_at_the_fermi_level_per_eV_per_atom_of_its_element": {"Hf 5d": 1.05, "Fe 3d": 1.08, "Zn 3d": 0.018}}, "structure": {"cell": {"a": 8.526, "c": 5.008}, "sites": [["Hf", "2a", 0, 0, 0], ["Fe", "8f", 0.25, 0.25, 0.25], ["Zn", "8i", 0.3394, 0, 0], ["Zn", "8j", 0.2827, 0.5, 0]], "relaxed_in": "r²SCAN", "starting_structure": "a guess, made by putting other elements into a known structure and scaling its cell"}, "ground_state": {"method": "r²SCAN", "program": "our DFT code", "energy_above_hull_meV_per_atom": 93, "magnetic_order": "antiferromagnetic"}, "notes_on_the_results": {"notes": ["Within 1.5 eV of the Fermi level the density of states, per eV and atom and averaged over about 0.1 eV, is highest (0.89) at −0.95 eV. Within 1.5 eV of the Fermi level it is lowest (0.39) at +1.40 eV."]}, "run_times": {"this_property": ["Our DFT code, r²SCAN single point with density of states (13 atoms, 8×8×8 k-mesh, 15×15×15 k-mesh for the density of states, spin-polarised): 72 s on 16 vCPUs (AMD EPYC)."]}}